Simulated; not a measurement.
{"formula": "LiFeI4", "space_group": "P-42c", "property": "altermagnetism and spin splitting", "method": {"name": "r²SCAN+U+rVV10 (U = 2.5 eV on Fe)", "program": "dft", "known_error": "Its classing of a given order agreed with a second analysis for all 137 antiferromagnets in our tests, and r²SCAN overstated the largest splitting by 40% in the one metal that we set against photoemission (Yang et al., arXiv:2405.12575)."}, "notes": ["These values belong to the calculated collinear order, which may well not be the real one, and another order would have others.", "The remaining notes are on the crystal's structure and ground state.", "In our tests on five chlorides and bromides, the gap in r²SCAN with a U was up to 1.5 eV too narrow.", "With spin–orbit coupling a gap in r²SCAN+U+rVV10 is usually too narrow, so it needn't be nearer the real one than the gap without.", "r²SCAN+U+rVV10 can choose the wrong magnetic order, or give one to a crystal that really has none."], "structure": {"cell": {"a": 6.23, "c": 11.718}, "sites": [["Li", "2e", 0, 0, 0], ["Fe", "2b", 0.5, 0, 0.25], ["I", "8n", 0.2512, 0.2688, 0.6274]], "relaxed_in": "r²SCAN+U+rVV10 (U = 2.5 eV on Fe)", "starting_structure": "a calculated one, made by putting other elements into a structure from the Materials Project or the Crystallography Open Database and relaxing it with the learned potential PET-OMat"}, "values": {"is_altermagnet": true, "largest_spin_moment_within_a_sphere_μB": 3.84, "wave_type": "d", "mean_splitting_in_the_top_1_eV_of_filled_states_eV": 0.046, "mean_splitting_in_the_bottom_1_eV_of_empty_states_eV": 0.012, "largest_splitting_in_those_filled_states_eV": 0.215, "is_clearly_below_other_sorts_of_order": null, "best_other_order_less_best_altermagnet_meV_per_magnetic_atom": 0.8}, "ground_state": {"method": "r²SCAN+U+rVV10", "program": "dft", "energy_above_hull_meV_per_atom": 64, "magnetic_order": "antiferromagnetic"}, "notes_on_the_results": {"notes": ["In the calculated order, spins are parallel out to 6.23 Å, and opposed in all of the Fe–Fe pairs at 7.33 Å and in none at 8.81 Å. The real crystal's pattern can be another.", "It is an altermagnet, of d-wave type. No translation or inversion takes one spin's atoms to the other's, but a fourfold rotoinversion does. So the two spins' bands are split, with a sign that changes across two surfaces through Γ. Of the orders that were searched, the best that isn't an altermagnet lies 0.8 meV per Fe higher. That compares the best order of each sort on the structure and k-points of the search's rougher runs, and so leaves out what each gains by relaxing. An order that alternates from cell to cell is no altermagnet. For each of the 5 distinct ways to double the cell, the one that is most like this order was also run, with no atom moved from this order's own relaxed structure. The lowest of those, which alternates across the (101) planes, lies 1 meV per Fe higher. The energy that is given for the best other order counts the lowest of the doubled cells too.", "The splittings leave out spin–orbit coupling, and are between each band and the same band of the other spin at its k-point. A mean splitting is over a mesh of 251 k-points that is skewed to keep off the planes where symmetry allows no splitting. The largest splitting found in the top 1 eV of the filled states is 0.21 eV, between −0.21 and 0.00 eV from the valence top, at X. Bands are paired in order of energy, which understates a splitting where they cross."]}, "run_times": {"this_property": ["r²SCAN+U+rVV10 single point with band energies (12 atoms, 100 k-points, bands at 125 k-points, spin-polarised): 1.7 min on 16 vCPUs (Intel Xeon).", "r²SCAN+U+rVV10 single point, 6 runs (spin-polarised): from 15 s to 57 s (both of those: 24 atoms, 32 k-points) on 16 vCPUs, summing to 3.4 min.", "Together these used 81 vCPU-minutes."]}}